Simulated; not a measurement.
{"formula": "ScGaO3", "space_group": "Pnma", "property": "band gap", "method": {"name": "HSE06, without phonons or spin–orbit coupling, but for the values that name the coupling", "program": "dft"}, "caution": "The crystal's structure or ground state is in some doubt; see the notes after the results.", "values": {"band_gap_eV": 6.22, "gap_type": "direct", "valence_top_at": "Γ", "conduction_bottom_at": "Γ", "least_direct_gap_eV": 6.22, "band_gap_with_spin_orbit_eV": 6.22}, "structure": {"cell": {"a": 5.335, "b": 7.483, "c": 5.013}, "sites": [["Sc", "4c", 0.0705, 0.25, 0.4746], ["Ga", "4a", 0, 0, 0], ["O", "4c", 0.4408, 0.25, 0.639], ["O", "8d", 0.1912, 0.5708, 0.6874]], "relaxed_in": "r²SCAN", "starting_structure": "a calculated one from the Materials Project"}, "ground_state": {"method": "r²SCAN", "program": "dft", "energy_above_hull_meV_per_atom": 56, "band_gap_eV": 5.2, "magnetic_order": "none"}, "notes_on_the_results": {"notes": ["Spin–orbit coupling doesn't change the gap in r²SCAN on this structure, and so is taken not to change HSE06's.", "The remaining notes are on the crystal's structure and ground state.", "The crystal lies 56 meV per atom above another structure of this formula, one from the Materials Project in space group P6_3cm."], "on_the_method": {"known_error": "In our tests on 19 crystals other than halides to which it gave over 6 eV, HSE06 missed the measured gap, mostly an edge of absorption, by 0.65 eV on average, and was usually too narrow."}}, "run_times": {"this_property": ["HSE06 single point with band energies (20 atoms, 24 k-points, bands at 8 k-points): 16 s on 16 vCPUs (AMD EPYC).", "r²SCAN+SOC single point with band energies (20 atoms, 75 k-points, with a search for the band edges over many further k-points): 12 s on 16 vCPUs (AMD EPYC).", "Together these used 7.5 vCPU-minutes.", "Of these, the runs added for a study of the band edges with spin–orbit coupling (methods run: r²SCAN+SOC) used 3.2 vCPU-minutes.", "A calculation may also rest on runs that weren't added for it."]}}